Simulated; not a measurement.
{"formula": "BaAg2Ga6", "space_group": "Immm", "property": "plasma frequency and Fermi velocity", "method": {"name": "r²SCAN", "program": "The DFT code and BoltzTraP2 26.3.1", "known_error": "In our tests on 28 metals, its plasma frequencies missed the measured ones by 13% in the median and were mostly too high, most of all in the magnets Fe and FeSn, at 1.7 and 2.6 times the measured."}, "notes": ["BoltzTraP2 interpolated the bands from 485 irreducible k-points. The sums over the Fermi surface are at 300 K, without spin–orbit coupling. The plasma frequency is Drude's, unscreened. All electrons are taken to have one mean free path λ, which isn't calculated. Correlations that make electrons heavier are left out."], "structure": {"cell": {"a": 4.436, "b": 7.482, "c": 11.649}, "sites": [["Ba", "2a", 0, 0, 0], ["Ag", "4j", 0.5, 0, 0.3833], ["Ga", "4h", 0, 0.1662, 0.5], ["Ga", "8l", 0, 0.2993, 0.3004]], "relaxed_in": "r²SCAN", "starting_structure": "a calculated one from the Alexandria database"}, "values": {"plasma_frequency_eV": 4.39, "rms_fermi_velocity_1e5_m_per_s": 7.23, "resistivity_times_mean_free_path_1e-16_ohm_m2": 19.8, "lowest_plasma_frequency_eV": 3.77, "highest_plasma_frequency_eV": 4.76, "resistivity_times_mean_free_path_along_best_axis_1e-16_ohm_m2": 16.0, "resistivity_times_mean_free_path_along_worst_axis_1e-16_ohm_m2": 23.4}, "ground_state": {"method": "r²SCAN", "program": "dft", "energy_above_hull_meV_per_atom": 90, "magnetic_order": "none"}, "notes_on_the_results": {"notes": ["The plasma frequency is 4.76 eV along a, 4.57 along c and 3.77 along b, with a root mean square of 4.39. On their own k-mesh, these sums have 0.30 states per eV and atom at the Fermi level.", "The resistivity times λ is 16.0 × 10⁻¹⁶ Ω m² along a, 21.6 along c and 23.4 along b, with a harmonic mean of 19.8."]}, "run_times": {"this_property": ["r²SCAN single point with band energies, 5 runs (9 atoms, 288 k-points): from 11 s (bands at 77 k-points) to 29 s (bands at 485 k-points) on 16 vCPUs (AMD EPYC), summing to 1.7 min.", "BoltzTraP2, band interpolation and Boltzmann transport, 3 runs (9 atoms, 5 bands): from 8 s (485 irreducible k-points) to 10 s (77 irreducible k-points) on 4 vCPUs (AMD EPYC), summing to 27 s.", "Together these used 28 vCPU-minutes."]}}